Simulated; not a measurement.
{"formula": "PbS", "space_group": "Fm-3m", "property": "point defect", "of": {"defect": "interstitial Pb"}, "method": {"name": "DD-RSH-CAM supercell at one k-point, with the atoms relaxed from where r²SCAN+rVV10 left them after a search in PBEsol, and corrected for its size, with r²SCAN+rVV10's changes of energy in a larger supercell of 128 atoms", "program": "VASP 6.6.1, with our DFT code for the band gap and the permittivities, and pydefect 0.10.1 for the correction", "known_error": "This sort of defect wasn't checked systematically, but donors' levels deeper than 0.1 eV were 0.4 eV from measured ones on average, and anion vacancies' 0.2 eV; those tests had no larger supercell and no relaxation in the hybrid."}, "notes": ["Only the nearest neighbours are listed, so longer bonds may be left out.", "A shallow level's depth isn't the hybrid's own, since the model takes its mass and permittivity from the study in r²SCAN.", "The remaining notes are on the crystal's structure and ground state.", "The ground state's two gaps alone don't show whether spin–orbit coupling has inverted the bands.", "Without spin–orbit coupling, the gap in r²SCAN+rVV10 of a compound of Pb, Bi or Po can be far wider than the real one, as it is in PbTe and Bi₂Te₃.", "With spin–orbit coupling a gap in r²SCAN+rVV10 is usually too narrow, unless the bands are inverted, so it needn't be nearer the real one than the gap without."], "caution": "Some of these results are doubtful; see the notes after them.", "values": {"host_band_gap_eV": 0.57, "stable_charges": [2, 1, 0], "further_charges_may_be_stable": true, "transition_levels": [{"charges": "+2/+1", "above_valence_band_eV": 0.57, "below_conduction_band_eV": 0.0, "kind": "shallow donor"}, {"charges": "+1/0", "above_valence_band_eV": 0.57, "below_conduction_band_eV": 0.0, "kind": "shallow donor"}]}, "structure": {"cell": {"a": 5.941}, "sites": [["Pb", "4a", 0, 0, 0], ["S", "4b", 0.5, 0.5, 0.5]], "relaxed_in": "r²SCAN+rVV10", "starting_structure": "a measured one from the Crystallography Open Database"}, "ground_state": {"method": "r²SCAN+rVV10", "program": "our DFT code", "energy_above_hull_meV_per_atom": 0, "magnetic_order": "none"}, "notes_on_the_results": {"notes": ["Charges from +4 to 0 were calculated, in a supercell of 54 atoms whose images lie 12.6 Å apart. There, at one mean-value k-point, away from Γ, VASP relaxed six defect structures with PBEsol, and then, with r²SCAN+rVV10, the best at each charge that the defect held. A relaxation stops, often at its first step in the second functional, once it is predicted to gain under 4 meV more in the first or 8 meV in the second, and that gain is counted. One that runs out of steps may have up to 50 meV left. The size correction (after Kumagai and Oba) uses a static permittivity of over 200.", "VASP then relaxed the perfect cell and three of the defect's structures in DD-RSH-CAM, on the same lattice but without dispersion forces. The perfect cell's atoms hardly moved. The valence-band top is the perfect cell's highest level, moved by r²SCAN's step from its k-point to the true top, and the gap of 0.6 eV is DD-RSH-CAM's by our DFT code. These values leave out spin–orbit coupling, which narrows the ground state's gap by 0.48 eV. DD-RSH-CAM's share of exact exchange falls from 100% at short range to 7% at long range, which is the inverse of the crystal's electronic permittivity, and is half way between at 0.4 Å.", "With r²SCAN+rVV10, VASP also relaxed the states that are stable or nearly so in a larger supercell, of 128 atoms whose images lie 16.8 Å apart, and corrected them likewise. That changed their energies by −0.07 eV at +2, +0.03 eV at +1 and +0.23 eV at 0. DD-RSH-CAM wasn't run in that cell, and its energies at those charges are given the same changes. A still larger cell might move a level by up to as much again, either way.", "As the Fermi level rises through the gap, the defect's charge goes from +2 to +1, then 0. (+2/+1) is shallow: no deeper state of its electron was found, and a hydrogen-like model with a calculated band mass of 0.19 free-electron masses binds it by under 0.01 eV. (+1/0) is shallow: no deeper state of its electron was found, and a hydrogen-like model with a calculated band mass of 0.19 free-electron masses binds it by under 0.01 eV. No negative state was found to be stable in the gap.", "Counting from the valence-band top, the study from r²SCAN+rVV10's energies, in HSE06's gap of 0.8 eV, has (+2/0) at 0.74 eV. That puts (+2/0) 0.06 eV below HSE06's conduction-band bottom.", "At a charge of +2, it has 4 S at 2.79 to 2.90 Å and 4 Pb at 3.02 to 3.12 Å.", "At a charge of 0 it can rearrange, but the best such structure that was found misses being stable by 0.30 eV where it comes nearest: it has 3 S at 2.76 to 2.81 Å and 4 Pb at 2.94 to 3.29 Å, and one Pb atom has moved 1.5 Å away from it.", "The defect's own relaxation in DD-RSH-CAM gained 0.01 eV at +2, 0.02 eV at +1 and 0.01 eV at 0.", "No run was made at a negative charge, since the search stops where PBEsol shows no level of the defect's own for more electrons, so such a state isn't ruled out."]}, "run_times": {"this_property": ["Our DFT code, r²SCAN DFPT permittivity and Born charges with their ground state (2 atoms, 9×9×9 k-mesh, 9×9×9 k-mesh for the density and further k-points of its own for the field's response): 19 s on 4 vCPUs (Intel Xeon 6975P-C).", "Our DFT code, RPA@r²SCAN dielectric matrix at one q-point with its ground state (2 atoms, 2×2×2 k-mesh, 471 empty bands, 150 eV screening cutoff): 3 s on 4 vCPUs (AMD EPYC).", "Our DFT code, DD-RSH-CAM single point (2 atoms, 7×7×7 k-mesh): 9 s on 16 vCPUs (AMD EPYC).", "Our DFT code, DD-RSH-CAM's screened stand-in single point with band energies (2 atoms, 7×7×7 k-mesh, bands at 1 k-point): 12 s on 16 vCPUs (AMD EPYC).", "Our DFT code, r²SCAN single point, 2 runs (2 atoms): 3 s (6×6×6 k-mesh) and 3 s (9×9×9 k-mesh) on 4 vCPUs.", "Our DFT code, r²SCAN single point with band energies, 3 runs (2 atoms): from 2 s (432 k-points, bands at 12 k-points) to 4 s (7×7×7 k-mesh, bands at 4 k-points) on 4 vCPUs (AMD EPYC), summing to 10 s.", "Our DFT code, HSE06 single point with band energies (2 atoms, 7×7×7 k-mesh, bands at 1 k-point): 10 s on 16 vCPUs (AMD EPYC).", "Our DFT code, r²SCAN DFPT Γ-point phonons, permittivity and Born charges with their ground state (2 atoms, 9×9×9 k-mesh, 9×9×9 k-mesh for the density and further k-points of its own for the field's response): 24 s on 4 vCPUs (AMD EPYC).", "Our DFT code, r²SCAN DFPT Γ-point phonons with their ground state (2 atoms, 14×14×14 k-mesh): 8 s on 16 vCPUs (AMD EPYC).", "pydefect, finite-size charge corrections, 11 runs: 1 to 2 s each on 4 vCPUs, summing to 20 s.", "Its runs, timed or not, include those on the perfect crystal, and the semilocal search for the defect's structures."]}}